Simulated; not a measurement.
{"formula": "LiFe4(PO4)4", "space_group": "C2", "property": "magnetic ground state among collinear orders", "method": {"name": "r²SCAN+U (U = 2.5 eV on Fe)", "program": "dft", "known_error": "On oxides and halides with a U in our tests, it told rightly whether a magnet has a net moment or is an antiferromagnet in 158 of 184, missed measured ordered moments by 0.3 μB on average, and gave an order to 10 of 11 that really have none. Its competing phases and elements may have used any of our builds. Put on one zero, their energies agreed within 0.13 meV per atom in nine of ten, but about one magnetic run in fifty ended in another state."}, "notes": ["The moments are spins alone, and a site's is that within a sphere whose radius is about 0.4 of its atom's shortest bond.", "A label such as Fe1 counts that element's sites, in the structure's order.", "In our tests on oxides, the gap in r²SCAN with a U missed measured ones by 0.5 eV on average, and was about as often too wide as too narrow.", "With a U, an order of the d orbitals can distort a crystal far more than it really does."], "caution": "Some of these results are doubtful; see the notes after them.", "structure": {"cell": {"a": 13.701, "b": 7.939, "c": 10.618, "beta": 112.82}, "sites": [["Li", "4c", 0.0008, 0, 0.2548], ["Fe", "4c", 0.1235, 0.676, 0.8111], ["Fe", "4c", 0.1275, 0.1813, 0.0648], ["Fe", "4c", 0.1322, 0.1819, 0.5648], ["Fe", "4c", 0.1323, 0.6765, 0.316], ["P", "2a", 0, 0.8326, 0], ["P", "2b", 0, 0.8342, 0.5], ["P", "4c", 0.0032, 0.334, 0.2522], ["P", "4c", 0.2475, 0.0292, 0.8763], ["P", "4c", 0.2476, 0.0319, 0.3714], ["O", "4c", 0.0003, 0.2103, 0.6336], ["O", "4c", 0.0005, 0.2102, 0.8678], ["O", "4c", 0.004, 0.7223, 0.8815], ["O", "4c", 0.0043, 0.7241, 0.6235], ["O", "4c", 0.0965, 0.4402, 0.7989], ["O", "4c", 0.0991, 0.9433, 0.5465], ["O", "4c", 0.0985, 0.9439, 0.0513], ["O", "4c", 0.1043, 0.4317, 0.301], ["O", "4c", 0.1459, 0.9238, 0.8268], ["O", "4c", 0.1455, 0.9304, 0.3185], ["O", "4c", 0.1542, 0.4193, 0.0754], ["O", "4c", 0.1541, 0.4225, 0.5787], ["O", "4c", 0.2445, 0.1452, 0.758], ["O", "4c", 0.2459, 0.149, 0.4874], ["O", "4c", 0.2489, 0.6462, 0.7483], ["O", "4c", 0.2498, 0.1426, 0.9982]], "relaxed_in": "r²SCAN+U (U = 2.5 eV on Fe)", "starting_structure": "a calculated one from the Alexandria database"}, "values": {"magnetic_order": "ferrimagnetic", "kind_of_order_is_decided_in_this_method": false, "net_moment_μB_per_formula_unit": 1.0, "magnetisation_T": 0.044, "site_moments_μB": {"Fe1": 3.98, "Fe4": -3.52, "Fe2": 3.98, "Fe3": -3.93, "O1": -0.07, "O2": 0.11, "O4": 0.04, "O3": 0.06, "O5": 0.1, "O8": -0.03, "O9": 0.07, "O11": 0.09, "O12": -0.08, "O7": 0.11, "O6": -0.08, "O13": -0.08, "O15": 0.12, "O14": -0.1, "O16": 0.12}, "list_of_orders": [{"order": "spins opposed in none of the Fe–Fe pairs at 3.10 Å, none at 3.28 Å and all at 4.75 Å", "energy_meV_per_magnetic_atom": -14.4}, {"order": "spins opposed in none of the Fe–Fe pairs at 3.10 Å, none at 3.28 Å and half at 4.75 Å", "energy_meV_per_magnetic_atom": -11.4}, {"order": "spins opposed in none of the Fe–Fe pairs at 3.10 Å, all at 3.28 Å and half at 4.75 Å", "energy_meV_per_magnetic_atom": -11.0}, {"order": "spins opposed in 1/3 of the Fe–Fe pairs at 3.10 Å, all at 3.28 Å and half at 4.75 Å", "energy_meV_per_magnetic_atom": -3.4}, {"order": "parallel spins", "energy_meV_per_magnetic_atom": 0}, {"order": "the ground state's order (spins opposed in 1/3 of the Fe–Fe pairs at 3.10 Å, none at 3.28 Å and half at 4.75 Å)", "energy_meV_per_magnetic_atom": 37}, {"order": "spins opposed in all of the Fe–Fe pairs at 3.10 Å, all at 3.28 Å and none at 4.75 Å", "energy_meV_per_magnetic_atom": 37}]}, "ground_state": {"method": "r²SCAN+U", "program": "dft", "energy_above_hull_meV_per_atom": 16}, "notes_on_the_results": {"notes": ["By their coarse meshes of k-points, the list's energies can be several meV off.", "The crystal's relaxation began in space group Imm2 with 25 atoms in the primitive cell, and didn't keep that symmetry.", "The magnetic order is undecided, since the order that was lowest in rougher runs has no final run on this structure. The values are for the lowest that has one. Spins are parallel out to 3.15 Å, and opposed in all of the Fe1–Fe4 pairs at 3.23 Å and in none of the Fe3–Fe3 pairs at 3.34 Å.", "This is the lowest state found from 19 collinear starts. The list's distances and energies, per Fe, are from rougher runs with fewer k-points, on the structure to which parallel spins first relaxed. With the two compared states relaxed and with the full k-points, this state lies 6.9 meV per Fe below parallel spins. The order that is lowest in the list ends 4.2 meV per Fe above this one. It seems to lack the change of structure that this one has. So that difference may be no coupling of the spins, and the pattern of the opposed spins is in doubt. The list leaves out further states, from 0.0 up. In the list, the state at +37 is a metal.", "This order ends lower than in the list, after a relaxation that shifts atoms by up to 0.12 Å.", "Parallel spins gain 11.7 meV per Fe by a distortion that changes the crystal's symmetry, to which an opposed order led, and the comparison allows for that.", "The electrons with a U may settle in several states, and this is the lowest that a search found in this cell. The orbitals with a U have less symmetry than the starting structure, and the atoms were free to follow."]}}